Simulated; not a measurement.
{"title": "A matched pair for the selective deposition of Mo: MoCl₅, with no inhibitor, on TiSi₂(001) and on SiO₂", "precursor": "MoCl₅ [molybdenum pentachloride]", "co-reactant": "H₂ [hydrogen]", "series": ["Selective deposition: MoCl₅ [molybdenum pentachloride], with no inhibitor, on two surfaces. The first is each member in turn, and the second is amorphous SiO₂ with 4.1 OH per nm²", "Selective deposition: each precursor, with no inhibitor, on two surfaces. The first is bare C54-TiSi₂(001), and the second is amorphous SiO₂ with 4.1 OH per nm²"], "method": "Plane-wave PAW DFT, on periodic slabs. Learned potentials quenched any glass and proposed the poses and paths, and r²SCAN+rVV10 refined the lowest, so it gives the structures, bond lengths and charges. The other functionals' energies are single points on those structures, with hybrids only where the slab has a gap. A lower pose or path may exist, and only a few sorts of first reaction were searched.", "known_errors": "Such calculations failed our test of whether they predict a measured selectivity. A kinetic rule, which we fixed beforehand, turned their energies into a call of growth on one surface, on the other, or with no selectivity. It was right for 22 of 50 published cases (44%), where always saying “no selectivity” is right for 25. Of the 25 selective cases it got 6 and had 3 backwards, and it called 9 of the other 25 selective. Where all the functionals agreed it was right for 19 of 38. On 24 further cases it got 11, as does that same guess. This tests the slabs, the energies and that rule together, and says nothing of any one energy's accuracy. The simpler comparisons of rates that are given here weren't tested themselves, and neither they nor the methods' agreement should be read as a forecast of whether or where a film grows. Each surface is one small, ideal patch, which is taken to stay as it is. A rate is that of the most reactive site that was found, however scarce, so a face with few such sites can seem as reactive as one with many. Steps, grain boundaries, dirt, later reactions, the precursor's decomposition in the gas and the growth of nuclei are left out, so a ratio of first steps' rates isn't a film's selectivity. This method's transition states missed our check against measurements: r²SCAN+rVV10 put 18 of 19, mostly of small molecules on silicon and metals, lower against the gas than experiments do, and was off by 0.38 eV on average (76% of their mean size, or 3.7 decades in a rate at 250 °C), and rev-vdW-DF2 by 0.30 eV (59%). A second check judged r²SCAN+rVV10's mean errors by pass marks that we fixed beforehand. Its measurements are mostly of small molecules, and its desorptions mostly of weakly bound ones, near 200 K. The 55 free-energy barriers to desorption from metals were 22% off, mostly too high, which passes, but is no better than guessing one value for all (rev-vdW-DF2 was 30% off, mostly too low, and misses). Without Au and Ag r²SCAN+rVV10's error is 32%, which would miss. The 31 on bare oxides and graphite were 18% off, which passes (rev-vdW-DF2 was 29% off, and misses). The 20 prefactors of desorption were 1.5 decades off, mostly too high, which only just passes, but is no better than guessing one value for all. The 16 free-energy barriers to a first reaction on metals were 26% off, mostly too low, which misses (rev-vdW-DF2 was 26% off, mostly too low, and misses). The 14 free-energy barriers to a layer's decomposition on metals were 51% off, mostly too high, which misses, and is no better than guessing one value for all (rev-vdW-DF2 was 50% off, and misses). The worst was four times too high, in a perfect layer that left its fragments no free site, and 3 more layers gave no value. The 10 chances that a precursor reacts at a collision were 4.2 decades off, too high in 8, which misses, and is no better than guessing one value for all (rev-vdW-DF2 was 4.0 decades off, too high in 8, and misses). About half of those references are our estimates from the dose that saturates a face, whereas the calculation is for its best site. The 12 chances that H₂ or CH₄ reacts at a collision with a metal were 1.6 decades off, too high in 12, which passes (rev-vdW-DF2 was 1.0 decades off, too high in 10, and passes). The 43 full layers' densities were 27% off, which misses. On metals the outcome was right for 42 of 43 molecules that react on heating, and 18 of 27 that leave whole, which misses. Another 5 of its slowest cases hadn't ended. No rate was checked for a precursor of Mo, Ru or Hf, on a native oxide, or for any precursor on a layer. The TiSi₂(001) slab isn't in its lowest form. The values here count from the slab as it was prepared, unless they say otherwise. We didn't test whether a state has taken a lower form. The SiO₂ slab isn't in its lowest form. The values here count from the slab as it was prepared, unless they say otherwise.", "definitions": "Energies are electronic ones, in eV, with no zero-point term. A binding energy, a top and a reaction energy count from the surface and the molecule apart, and are negative where they lie lower. A reaction's top is its highest saddle, or what stands in for one, and its products may lie higher still. Its barrier is that top above the whole molecule's bound state, as it's given. No barrier was searched between that state and the gas or a path's start, so the desorption barrier is taken as the binding's size. A reaction's values are those of the site where its path was followed, and its product may lie lower at another. A table of the fastest reaction's rates takes each method's own fastest at each temperature. A star marks what is bound to the surface, and ·H a molecule or ligand that has taken up a hydrogen.", "rates": {"about": "Rates are by transition-state theory, from each named method's energies on r²SCAN+rVV10's structures, with a value for each temperature. The spread is the range of the methods' logarithms. rev-vdW-DF2 and optB88-vdW are close kin, so their agreement shows little. Gases are ideal, with their translation, rigid rotation, symmetry number and spin. Calculated vibrations are r²SCAN+rVV10's harmonic ones, of the whole molecule and of the surface's light atoms that it engages. A small imaginary one counts as real, and any under 50 cm⁻¹ is raised to that. Estimated vibrations come from a rule of ours, which turns a gas's rigid motions into soft vibrations and is fitted to calculated ones, so their prefactors are only typical ones. On 919 calculated states, most of them outside that fit, it misses the free energy's thermal part by 12% on average (about 13-fold in a rate at 280 °C), and by far more with bulky ligands, so it's shifted to match a like calculated state where there is one. Where H₂ meets a precursor's fragment, the estimate for a top or an added product is instead the median of the like calculated ones, which misses those by 7% on average. Every site is taken to cover 0.2 nm², to match the calculated one, to ignore its neighbours and to trap each molecule that strikes it while it's empty. Desorption follows from that by detailed balance. “At once” marks a constant over kT/h, about 10¹³ s⁻¹, where this theory fails and no spread is given. A reaction's rate is how fast an unreacted site is converted for good, if that were its only reaction. A product can fall back until its by-product leaves, or until a further step uses it up, which is assumed to take a second. Only the time that a site spends unreacted is counted, so a rate can exceed that step's. An H atom that splits off an arriving molecule on a metal is assumed not to return. The rate includes the wait for a molecule, so it can't exceed the collisions, and methods that all reach that limit may still differ on the barrier. Tunnelling, other conformers and a weakly bound molecule's free gliding are left out, so the spread isn't the whole error. These are single steps on an ideal face, and not rates of growth.", "celsius": [250, 400, 550], "pressures_Pa": {"precursor": 10, "co-reactant": 100}}, "surfaces": {"TiSi₂(001)": {"is": "bare C54-TiSi₂(001)", "note": "This four-layer slab takes a slight (2×1) distortion, which is calculated and not a measured one.", "work_function_eV": {"r²SCAN+rVV10": 3.84}}, "SiO₂": {"is": "amorphous SiO₂ with 4.1 OH per nm²", "note": "This is one patch of 1.5 nm² of one glass, whose sites differ from each other and from other patches'. It has strained small rings, and hollows about 5 Å deep.", "slab's_band_edges_from_the_vacuum_eV": {"r²SCAN+rVV10": {"highest_filled": -8.15, "lowest_empty": -1.93}, "HSE06-D3(BJ)": {"highest_filled": -9.09, "lowest_empty": -1.75}}}}, "precursor_on_the_clean_surfaces": {"TiSi₂(001)": {"cell": "1.57 nm², 96 atoms before the gas, 3×3 k-points and 510 eV", "whole_molecule": {"held_by": "2 bonds between its Mo and the face's Si, 4 bonds between its Cl and the face's Ti and 2 bonds between its Cl and the face's Si", "shortest_distances_Å": {"its Mo to the face's Si": 2.5, "its Cl to the face's Ti": 2.34, "its Cl to the face's Si": 2.71}, "its_most_stretched_bond": "Mo–Cl, by 15%", "bader_charge_of_the_bound_molecule_e": -1.87, "binding_energy_eV": {"r²SCAN+rVV10": -7.48, "rev-vdW-DF2": -7.02, "optB88-vdW": -7.0, "spread": "0.48 eV (6%)"}, "vibrations": "calculated", "desorption": {"log10_prefactor_per_second_at_400_C": 18.8, "log10_rate_constant_per_second": {"r²SCAN+rVV10": [-51.9, -36.1, -26.2], "rev-vdW-DF2": [-47.4, -32.6, -23.3], "optB88-vdW": [-47.2, -32.5, -23.2], "spread": [4.7, 3.6, 3.0]}}}, "fastest_reaction_by_r²SCAN+rVV10_at_400_C": {"equation": "MoCl₅ → MoCl₃* + Cl* + Cl*, in which further bonds part too", "sort": "scission of its Mo–Cl bond", "lengths_at_its_top_Å": {"Mo–Cl, parting": 3.35}, "bader_charge_of_the_gas's_atoms_at_its_end_e": -2.12, "barrier_eV": {"r²SCAN+rVV10": 0.23, "rev-vdW-DF2": 0.21, "optB88-vdW": 0.2, "spread": "0.03 eV (13%)"}, "top_eV": {"r²SCAN+rVV10": -7.25, "rev-vdW-DF2": -6.8, "optB88-vdW": -6.8, "spread": "0.45 eV (6%)"}, "reaction_energy_eV": {"r²SCAN+rVV10": -7.87, "rev-vdW-DF2": -7.39, "optB88-vdW": -7.43, "spread": "0.48 eV (6%)"}, "vibrations": "calculated", "log10_prefactor_per_second_at_400_C": 12.6, "notes_on_the_results": {"doubts": ["Bonds other than its own changed too, and the energies include that."]}}, "log10_rate_of_the_fastest_reaction_per_site_per_second": {"r²SCAN+rVV10": [4.1, 3.9, 3.6], "rev-vdW-DF2": [4.1, 3.8, 3.5], "optB88-vdW": [4.1, 4.0, 3.7], "spread": [0.0, 0.2, 0.2]}}, "SiO₂": {"cell": "1.45 nm², 101 atoms before the gas, 1×1 k-points and 540 eV", "whole_molecule": {"held_by": "1 bond between its Mo and the face's O and 1 hydrogen bond between its Cl and the face's H", "shortest_distances_Å": {"its Mo to the face's O": 2.28, "its Cl to the face's H": 2.11}, "bader_charge_of_the_bound_molecule_e": -0.04, "binding_energy_eV": {"r²SCAN+rVV10": -1.08, "rev-vdW-DF2": -0.9, "optB88-vdW": -1.18, "HSE06-D3(BJ)": -1.15, "spread": "0.28 eV (26%)"}, "vibrations": "calculated", "desorption": {"log10_prefactor_per_second_at_400_C": 17.6, "log10_rate_constant_per_second": {"r²SCAN+rVV10": [8.3, 10.4, 11.7], "rev-vdW-DF2": [10.0, 11.7, 12.8], "optB88-vdW": [7.4, 9.7, 11.1], "HSE06-D3(BJ)": [7.6, 9.9, 11.3], "spread": [2.6, 2.0, 1.7]}}}, "fastest_reaction_by_r²SCAN+rVV10_at_400_C": {"equation": "O–H* + MoCl₅ → O–MoCl₄* + HCl", "doubts": ["Some of these results are doubtful; see the notes after them."], "sort": "exchange of its Cl with the face's O–H", "lengths_at_its_top_Å": {"O–H, parting": 1.83, "H–Cl, forming": 1.31, "Mo–O, forming": 1.96}, "barrier_eV": {"r²SCAN+rVV10": 0.66, "rev-vdW-DF2": 0.6, "optB88-vdW": 0.56, "HSE06-D3(BJ)": 0.64, "spread": "0.10 eV (15%)"}, "reaction_energy_with_the_by_product_in_the_gas_eV": {"r²SCAN+rVV10": -0.2, "rev-vdW-DF2": -0.15, "optB88-vdW": -0.4, "HSE06-D3(BJ)": -0.35, "spread": "0.25 eV (125%)"}, "the_same_with_the_product_settled_to_a_lower_form_which_the_rates_do_not_use_eV": {"r²SCAN+rVV10": -0.67, "rev-vdW-DF2": -0.5, "optB88-vdW": -0.65, "HSE06-D3(BJ)": -0.72, "spread": "0.22 eV (33%)"}, "desorption_barrier_of_the_by_product_eV": {"r²SCAN+rVV10": 0.34, "rev-vdW-DF2": 0.31, "optB88-vdW": 0.4, "HSE06-D3(BJ)": 0.37, "spread": "0.09 eV (26%)"}, "vibrations": "calculated", "log10_prefactor_per_second_at_400_C": 13.3, "notes_on_the_results": {"doubts": ["Another proposed path, which might be lower, came to nothing in DFT."]}}, "log10_rate_of_the_fastest_reaction_per_site_per_second": {"r²SCAN+rVV10": [3.1, 2.3, 1.8], "rev-vdW-DF2": [2.2, 1.6, 1.2], "optB88-vdW": [4.1, 3.7, 3.1], "HSE06-D3(BJ)": [3.8, 3.0, 2.4], "spread": [1.9, 2.1, 1.9]}, "other_reactions": [{"equation": "MoCl₅ → MoCl₄* + Cl*", "no_result": "DFT followed it, but its top, its product or its rate was unsound, so its values are left out. As calculated it wasn't clearly faster than those that are given, though it might be."}]}}, "co_reactant_on_the_clean_surface": {"TiSi₂(001)": {"cell": "1.57 nm², 96 atoms before the gas, 3×3 k-points and 510 eV", "whole_molecule": {"held_by": "no bond or hydrogen bond, going by distances", "shortest_distances_Å": {"its H to the face's Ti": 2.03}, "its_most_stretched_bond": "H–H, by 6%", "bader_charge_of_the_bound_molecule_e": -0.09, "binding_energy_eV": {"r²SCAN+rVV10": -0.43, "rev-vdW-DF2": -0.39, "optB88-vdW": -0.37, "spread": "0.06 eV (14%)"}, "vibrations": "calculated", "desorption": {"log10_prefactor_per_second_at_400_C": 14.6, "log10_rate_constant_per_second": {"r²SCAN+rVV10": [11.5, 12.2, 12.6], "rev-vdW-DF2": [11.9, 12.5, 12.9], "optB88-vdW": [12.1, 12.7, 13.0], "spread": [0.6, 0.5, 0.4]}}}, "fastest_reaction_by_r²SCAN+rVV10_at_400_C": {"equation": "H₂ → H* + H*", "doubts": ["Some of these results are doubtful; see the notes after them."], "sort": "scission of its H–H bond", "lengths_at_its_top_Å": {"H–H, parting": 1.29}, "bader_charge_of_the_gas's_atoms_at_its_end_e": -1.39, "barrier_eV": {"r²SCAN+rVV10": 0.38, "rev-vdW-DF2": 0.41, "optB88-vdW": 0.44, "spread": "0.06 eV (16%)"}, "top_eV": {"r²SCAN+rVV10": -0.05, "rev-vdW-DF2": 0.02, "optB88-vdW": 0.07, "spread": "0.12 eV"}, "reaction_energy_eV": {"r²SCAN+rVV10": -0.54, "rev-vdW-DF2": -0.45, "optB88-vdW": -0.41, "spread": "0.13 eV (24%)"}, "vibrations": "calculated", "log10_prefactor_per_second_at_400_C": 12.5, "notes_on_the_results": {"doubts": ["By r²SCAN+rVV10 at 400 °C its H could return within a second, so its rate holds only if that H is carried off."]}}, "log10_rate_of_the_fastest_reaction_per_site_per_second": {"r²SCAN+rVV10": [4.5, 4.3, 4.2], "rev-vdW-DF2": [3.8, 3.8, 3.8], "optB88-vdW": [3.3, 3.4, 3.5], "spread": [1.2, 0.9, 0.7]}}}, "comparison": {"about": "These are calculated steps on ideal slabs, and no forecast of whether or where a film grows, even where the methods agree. A rule that we built on such steps called 22 of 50 published cases of selective deposition rightly (44%), where always saying “no selectivity” gets 25. What follows comes from the same states as the rates above. The precursor's uptake is how often an empty site gains it for at least a second. Where the bound molecule stays that long, every collision is assumed to count, less any that a calculated saddle before that state turns back. Otherwise it's the collisions times the chance of its likeliest reaction that leaves its central atom there. It has a range where a product can fall back or carry that atom off, or where the whole molecule, if it ignored its neighbours, would fill most sites but leaves within a second, as the further step that uses that state up takes a second or no time. Where r²SCAN+rVV10 has a by-product leave within that second, its calculated exit is the further step, and gives no range.", "log10_of_the_precursor's_uptake_on_TiSi₂(001)_over_that_on_SiO₂": {"r²SCAN+rVV10": [1.0, 1.8, 2.2], "rev-vdW-DF2": [2.0, 2.5, 2.8], "optB88-vdW": [0.0, 0.4, 1.0], "spread": [2.0, 2.1, 1.8]}, "at_400_C": "By r²SCAN+rVV10, on TiSi₂(001) the precursor binds by 7.5 eV and stays, and is assumed to be taken up at every collision, which is an upper limit, as any barrier on its way in is left out. On SiO₂ the precursor is taken up by reacting (O–H* + MoCl₅ → O–MoCl₄* + HCl), at about 10^2 s⁻¹. On SiO₂ that reaction may have an easier way than the one that is given, so the rate may be too low. Its calculated uptake is at least tenfold faster on TiSi₂(001) by r²SCAN+rVV10 and rev-vdW-DF2, but within tenfold on the two by optB88-vdW. It's over 1 s⁻¹ on both by all 3 methods."}, "run_times": {"about": "Measured hours of all the calculations that this pair draws on, most of which other records share. A card is a GPU.", "programs": ["dft", "dft", "PET-MAD-S 1.6.0", "simple-dftd3 1.7"], "r²SCAN+rVV10": {"core_hours": 682.33}, "rev-vdW-DF2": {"core_hours": 20.56}, "optB88-vdW": {"core_hours": 19.99}, "HSE06-D3(BJ)": {"core_hours": 6.76, "card_hours": 0.06}, "ωB97M-V": {"core_hours": 2.57}, "searches, and other runs": {"core_hours": 95.69, "card_hours": 0.06}}}